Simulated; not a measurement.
{"formula": "Cu3GeBr2F6", "space_group": "C2/m", "property": "relaxed structure and formation energy", "method": {"name": "r²SCAN", "program": "dft", "known_error": "On oxides and halides in our tests, it missed measured formation enthalpies by 0.07 eV per atom and volumes by 1% on average. Its competing phases and elements may have used any of our builds. Put on one zero, their energies agreed within 0.13 meV per atom in nine of ten, but about one magnetic run in fifty ended in another state."}, "notes": ["A learned potential took the relaxation's first steps, and DFT finished it. No distortion of lower symmetry was looked for, except any that an order of spins or orbitals brings, so the crystal may be unstable against one.", "The hull is built from a list of measured and predicted phases of these elements, in the same method. Most of those were relaxed by a learned potential and then loosely by DFT, which in a few left the potential's cell as it was.", "In our tests the cohesive energies of 22 transition metals missed by 0.4 eV per atom on average, and a compound carries its elements' errors in proportion.", "The states at the Fermi level are averaged over about 0.1 eV.", "A label such as Cu1 counts that element's sites, in the structure's order.", "Our list of phases has no other structure of this formula, so none was compared.", "r²SCAN binds monovalent Cu in halides too weakly against divalent Cu and the metal, by 0.3 to 0.5 eV for each Cu atom in our tests against measurement. So it makes the real CuCl, CuBr and CuI unstable, and halides with less Cu too stable.", "Without a U, r²SCAN can turn an insulating oxide or halide with moments into a metal.", "r²SCAN can give a metal moments that are too large, or that the real one lacks, and can choose the wrong order."], "structure": {"cell": {"a": 12.629, "b": 6.006, "c": 4.798, "beta": 92.63}, "sites": [["Cu", "2a", 0, 0, 0], ["Cu", "4f", 0.25, 0.25, 0.5], ["Ge", "2d", 0, 0.5, 0.5], ["Br", "4i", 0.1872, 0, 0.1583], ["F", "4i", 0.3727, 0, 0.6616], ["F", "8j", 0.0494, 0.2842, 0.7346]], "relaxed_in": "r²SCAN", "before_relaxation": {"source": "a calculated one from the Alexandria database", "space_group": "C2/m", "cell": {"a": 12.743, "b": 6.113, "c": 4.93, "beta": 94.54}, "sites": [["Cu", "2a", 0, 0, 0], ["Cu", "4f", 0.25, 0.25, 0.5], ["Ge", "2d", 0, 0.5, 0.5], ["Br", "4i", 0.187, 0, 0.1628], ["F", "4i", 0.3726, 0, 0.6602], ["F", "8j", 0.0522, 0.2849, 0.7329]]}}, "values": {"formation_energy_eV_per_atom": -1.624, "energy_above_hull_meV_per_atom": 62, "cohesive_energy_eV_per_atom": 3.58, "band_gap_eV": 0.0, "states_at_fermi_level_per_eV_per_atom": 0.4, "unenhanced_sommerfeld_coefficient_mJ_per_K2_per_mol_of_atoms": 0.93, "density_g_per_cm3": 4.91, "volume_Å3_per_atom": 15.15, "magnetic_order": "ferromagnetic", "kind_of_order_is_decided_in_this_method": true, "net_moment_μB_per_formula_unit": 1.0, "dimensions_of_bonding": 3, "is_polar": false, "nearest_neighbours_Å": {"Ge–F": 1.81, "Cu–F": 2.24, "Cu–Br": 2.34}, "neighbours": {"Cu1": "4 F at 2.24 Å and 2 Br at 2.45 Å [CuF₄Br₂ octahedron, uneven bonds, angles 80 to 100°]", "Cu2": "2 F at 2.27 Å and 2 Br at 2.34 Å [CuF₂Br₂, flat, with angles of 89, 91 and 180°]", "Ge": "6 F (4 at 1.81 and 2 at 1.82 Å) [GeF₆ octahedron]", "Br": "3 Cu (2 at 2.34 and 1 at 2.45 Å)", "F1": "1 Ge at 1.82 Å and 2 Cu at 2.27 Å", "F2": "1 Ge at 1.81 Å and 1 Cu at 2.24 Å (Ge–F–Cu 144°)"}, "shortest_distances_of_other_pairs_Å": {"Cu–Cu": 3.0, "Cu–Ge": 3.5}, "lowest_mixture_of_other_formulas": [{"formula": "CuGeF6", "space_group": "P-1", "share_of_atoms": 0.667, "formation_energy_eV_per_atom": -2.34, "structure_is_by_analogy": true}, {"formula": "Cu3Br4", "space_group": "P-43m", "share_of_atoms": 0.292, "formation_energy_eV_per_atom": -0.432, "structure_is_from": "OQMD"}, {"formula": "Cu", "share_of_atoms": 0.042}], "energy_above_that_mixture_meV_per_atom": 62}, "notes_on_the_results": {"notes": ["Through its 2 Br and 4 F, Cu1 shares corners with 4 Cu (Cu–Br–Cu 121°) and 4 Ge. Through its 2 Br and 2 F, Cu2 shares edges with 2 Cu, and corners with 2 Cu (Cu–Br–Cu 121°) and 2 Ge. Through its 6 F, Ge shares corners with 8 Cu.", "The formation energy is relative to fcc Cu, diamond Ge, solid Br₂ and F₂ molecules.", "Its Fermi level lies about 0.3 eV below a gap of about 1.8 eV, with 1 hole between them for every 12 atoms."]}, "run_times": {"relaxation_and_ground_state": ["The learned potential PET-MAD, first guess at the structure, which DFT may not use (12 atoms): 10 s on 4 vCPUs (AMD EPYC).", "r²SCAN single point, 6 runs (12 atoms): from 14 s (96 k-points, light settings) to 34 s (120 k-points, spin-polarised, light settings) on 4 vCPUs (Intel Xeon), summing to 2.4 min.", "r²SCAN single point, 13 runs (spin-polarised): from 10 s (12 atoms, 144 k-points, light settings) to 48 s (12 atoms, 512 k-points) on 16 vCPUs, summing to 5.2 min.", "r²SCAN relaxation (12 atoms, 216 k-points, spin-polarised, 7 steps): 29 s on 16 vCPUs (Intel Xeon).", "r²SCAN single point with band energies, 3 runs (12 atoms, 512 k-points, spin-polarised): from 50 s (bands at 20 k-points) to 52 s (bands at 331 k-points) on 16 vCPUs (Intel Xeon), summing to 2.5 min.", "Together these used 2.4 vCPU-hours."]}}